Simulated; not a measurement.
{"formula": "BaSeO3", "space_group": "P2_1/m", "property": "band gap", "method": {"name": "HSE06, without phonons or spin–orbit coupling, but for the values that name the coupling", "program": "dft"}, "notes": ["HSE06's band edges were sought on its k-mesh, at points where the ground state's bands lie at or near their edges, and where its own levels pointed to a narrower gap. So a place that symmetry doesn't fix is usually taken from those bands, and is only rough.", "Coordinates of k are in the reciprocal axes of the conventional cell."], "structure": {"cell": {"a": 4.709, "b": 5.66, "c": 6.865, "beta": 107.1}, "sites": [["Ba", "2e", 0.1567, 0.25, 0.2923], ["Se", "2e", 0.4321, 0.25, 0.8383], ["O", "2e", 0.8067, 0.25, 0.8812], ["O", "4f", 0.3236, 0.017, 0.677]], "relaxed_in": "r²SCAN", "starting_structure": "a calculated one from the Materials Project"}, "values": {"band_gap_eV": 5.28, "gap_type": "direct", "valence_top_at": "near k = (0.5, 0.28, −0.5)", "conduction_bottom_at": "near k = (0.5, 0.28, −0.5)", "least_direct_gap_eV": 5.28, "band_gap_with_spin_orbit_eV": 5.28}, "ground_state": {"method": "r²SCAN", "program": "dft", "energy_above_hull_meV_per_atom": 0, "band_gap_eV": 4.36, "magnetic_order": "none"}, "notes_on_the_results": {"notes": ["Spin–orbit coupling doesn't change the gap in r²SCAN on this structure, and so is taken not to change HSE06's."], "on_the_method": {"known_error": "In our tests on crystals other than halides to which it gave 4 to 6 eV, HSE06 missed 14 measured band gaps by 0.4 eV on average, nearly always too narrow, and 28 edges of absorption by as much, either way."}}, "run_times": {"this_property": ["HSE06 single point with band energies (10 atoms, 30 k-points, bands at 2 k-points): 19 s on 16 vCPUs (AMD EPYC).", "r²SCAN+SOC single point with band energies (10 atoms, 60 k-points, with a search for the band edges): 2.8 min on 16 vCPUs (AMD EPYC).", "Together these used 50 vCPU-minutes.", "Of these, the runs added for a study of the band edges with spin–orbit coupling used 45 vCPU-minutes."]}}